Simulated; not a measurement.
{"series": "ZrO2 with 2n Sc on cation sites and n anion vacancies, in a cell of 32 formula units, stress-free", "what_changes": "the number n", "about": "These values are gathered from the members' own records, and the series may have further members that aren't given here. A pair of members is compared in the methods that have both. The methods disagree on it if two put it in opposite orders, each by more than any stated margin, and it's otherwise too close to tell if one is within that margin. Signs are counted likewise. A percentage is null where the mean size is within the margin. Agreement between methods doesn't show that they're right.", "quantities": [{"quantity": "the monoclinic (P2₁/c) phase's energy over the polar phase's, in meV per formula unit", "methods_and_checks": ["DFT, from structures that the learned potential PET-MAD proposed. Each semilocal functional has its own relaxations, and any other method is a single point on those of r²SCAN+rVV10. The nearest checks against measurements follow, for r²SCAN+rVV10. The tetragonal phase's energy over the monoclinic's at 0 K, against the heats of that change in hot HfO2 and ZrO2: 28% too high on 2 values (mark 30%); the change is 98% off. This missed our marks. Whether the dopants with which one lab found a high remanent polarisation (Y, La, Sr, Ba, Nd, Sm and Er) favour polar over monoclinic HfO2, at 6.25%, more than those with a low one (Al, Ga, In, Mg, Co and Ni): 42 of 42 pairs go the right way. This met our marks. The order within either group wasn't tested. Which way HfO2's phases move with more Y, Sr, Ba, Mg or Ce, against experiment: 5 of 6 go the right way. This met our marks. The wrong one is Mg's."], "members": [{"member": "n = 0 (Zr32O64)", "r²SCAN+rVV10": -34.2, "r²SCAN": -50.4, "PBEsol": -52.7, "LDA": -39.5, "HSE06": -62.7, "RPA@r²SCAN": -39.3}, {"member": "n = 1 (Zr30Sc2O63)", "r²SCAN+rVV10": -35.2, "r²SCAN": -50.8, "PBEsol": -52.3, "HSE06": -63.8}, {"member": "n = 2 (Zr28Sc4O62)", "note": "Its own record lists a doubt. The cell that is listed as the polar phase is strongly distorted, and lies 25% of the way to the tetragonal phase.", "r²SCAN": -44.0, "PBEsol": -44.3, "LDA": -27.7, "HSE06": -56.8}, {"member": "n = 3 (Zr26Sc6O61)", "note": "The polar phase isn't kept in LDA. Its own record lists a doubt. Of two searches for the stress-free polar phase, before any neutral vacancy was added, the less distorted cell was kept, which lay 23% of the way to another phase or variant. The other, at 27%, was 17 meV per formula unit lower in r²SCAN+rVV10.", "r²SCAN": -67.7, "PBEsol": -65.7, "HSE06": -82.5}]}, {"quantity": "the tetragonal (P4₂/nmc) phase's energy over the polar phase's, in meV per formula unit", "methods_and_checks": ["DFT, from structures that the learned potential PET-MAD proposed. Each semilocal functional has its own relaxations, and any other method is a single point on those of r²SCAN+rVV10. The nearest checks against measurements follow, for r²SCAN+rVV10. The tetragonal phase's energy over the monoclinic's at 0 K, against the heats of that change in hot HfO2 and ZrO2: 28% too high on 2 values (mark 30%); the change is 98% off. This missed our marks. Whether the dopants with which one lab found a high remanent polarisation (Y, La, Sr, Ba, Nd, Sm and Er) favour polar over monoclinic HfO2, at 6.25%, more than those with a low one (Al, Ga, In, Mg, Co and Ni): 42 of 42 pairs go the right way. This met our marks. The order within either group wasn't tested. Which way HfO2's phases move with more Y, Sr, Ba, Mg or Ce, against experiment: 5 of 6 go the right way. This met our marks. The wrong one is Mg's."], "members": [{"member": "n = 0 (Zr32O64)", "r²SCAN+rVV10": 26.8, "r²SCAN": 30.4, "PBEsol": 26.0, "LDA": 10.1, "HSE06": 31.7, "RPA@r²SCAN": 24.3}, {"member": "n = 1 (Zr30Sc2O63)", "r²SCAN+rVV10": 9.7, "r²SCAN": 15.8, "LDA": -8.9}, {"member": "n = 2 (Zr28Sc4O62)", "note": "Its own record lists a doubt. The cell that is listed as the polar phase is strongly distorted, and lies 25% of the way to the tetragonal phase.", "r²SCAN": -6.4, "PBEsol": -11.8, "LDA": -29.6, "HSE06": -5.2}, {"member": "n = 3 (Zr26Sc6O61)", "note": "The polar phase isn't kept in LDA. Its own record lists a doubt. Of two searches for the stress-free polar phase, before any neutral vacancy was added, the less distorted cell was kept, which lay 23% of the way to another phase or variant. The other, at 27%, was 17 meV per formula unit lower in r²SCAN+rVV10.", "r²SCAN": -49.4, "PBEsol": -54.6, "HSE06": -49.7}]}, {"quantity": "the polar phase's gap, in eV", "methods_and_checks": ["DFT, from structures that the learned potential PET-MAD proposed. Each semilocal functional has its own relaxations, and any other method is a single point on those of r²SCAN+rVV10. The gap counts a defect's level. The nearest checks against measurements follow. The HSE06 gap, against a film of Hf0.5Zr0.5O2: 6% too high on 1 value (mark 10%). This met our marks."], "members": [{"member": "n = 0 (Zr32O64)", "r²SCAN+rVV10": 4.4, "r²SCAN": 4.4, "PBEsol": 3.87, "LDA": 3.9, "HSE06": 5.52, "G₀W₀@r²SCAN": 5.76}, {"member": "n = 1 (Zr30Sc2O63)", "r²SCAN+rVV10": 3.79, "r²SCAN": 3.86, "PBEsol": 3.41, "LDA": 3.37, "HSE06": 4.92}, {"member": "n = 2 (Zr28Sc4O62)", "note": "Its own record lists a doubt. The cell that is listed as the polar phase is strongly distorted, and lies 25% of the way to the tetragonal phase.", "r²SCAN+rVV10": 4.06, "r²SCAN": 4.09, "PBEsol": 3.61, "LDA": 3.68, "HSE06": 5.19}, {"member": "n = 3 (Zr26Sc6O61)", "note": "The polar phase isn't kept in LDA. Its own record lists a doubt. Of two searches for the stress-free polar phase, before any neutral vacancy was added, the less distorted cell was kept, which lay 23% of the way to another phase or variant. The other, at 27%, was 17 meV per formula unit lower in r²SCAN+rVV10.", "r²SCAN+rVV10": 3.86, "r²SCAN": 3.87, "PBEsol": 3.44, "HSE06": 4.98}], "agreement": {"margin": 0.03, "all methods": {"on_each_member's_sign": {"agree": 4, "disagree": 0}, "on_each_pair's_order": {"agree": 5, "disagree": 0, "too_close_to_tell": 1}}, "r²SCAN against r²SCAN+rVV10": {"on_each_member's_sign": {"agree": 4, "disagree": 0}, "on_each_pair's_order": {"agree": 5, "disagree": 0, "too_close_to_tell": 1}, "mean_difference": 0.0275, "mean_absolute_difference_as_percent_of_the_mean_size": 0.7, "mean_absolute_difference_in_changes_between_members_as_percent_of_their_mean_size": 11.3}, "PBEsol against r²SCAN+rVV10": {"on_each_member's_sign": {"agree": 4, "disagree": 0}, "on_each_pair's_order": {"agree": 5, "disagree": 0, "too_close_to_tell": 1}, "mean_difference": -0.445, "mean_absolute_difference_as_percent_of_the_mean_size": 11.0, "mean_absolute_difference_in_changes_between_members_as_percent_of_their_mean_size": 23.6}, "HSE06 against r²SCAN+rVV10": {"on_each_member's_sign": {"agree": 4, "disagree": 0}, "on_each_pair's_order": {"agree": 6, "disagree": 0}, "mean_difference": 1.12, "mean_absolute_difference_as_percent_of_the_mean_size": 27.9, "mean_absolute_difference_in_changes_between_members_as_percent_of_their_mean_size": 2.0}, "LDA against r²SCAN+rVV10": {"on_each_member's_sign": {"agree": 3, "disagree": 0}, "on_each_pair's_order": {"agree": 3, "disagree": 0}, "mean_difference": -0.433, "mean_absolute_difference_as_percent_of_the_mean_size": 10.6, "mean_absolute_difference_in_changes_between_members_as_percent_of_their_mean_size": 19.7}}}, {"quantity": "the barrier to uniform reversal by the tetragonal structure, in meV per formula unit", "methods_and_checks": ["DFT, from structures that the learned potential PET-MAD proposed. Each semilocal functional has its own relaxations, and any other method is a single point on those of r²SCAN+rVV10. A barrier is its top over the starting state, so it leaves out the larger climb from any lower structure on the way. Barriers have no measured values. The nearest checks against measurements follow, for r²SCAN+rVV10. The steepest slope of a uniform reversal's energy against its polarisation, on the route where it's least, against the coercive fields along c of (111) HfO2 films with Ce, Y or Zr: 7.7 times as large on 5 values (mark 50%). This missed our marks. Films switch by nuclei and moving walls."], "members": [{"member": "n = 0 (Zr32O64)", "r²SCAN+rVV10": 42.2, "r²SCAN": 40.8, "PBEsol": 41.5, "LDA": 39.0, "HSE06": 41.1, "RPA@r²SCAN": 45.6}, {"member": "n = 1 (Zr30Sc2O63)", "r²SCAN+rVV10": 29.8, "r²SCAN": 30.2, "PBEsol": 29.6, "LDA": 25.2, "HSE06": 30.2}, {"member": "n = 2 (Zr28Sc4O62)", "note": "Its own record lists a doubt. The cell that is listed as the polar phase is strongly distorted, and lies 25% of the way to the tetragonal phase. In LDA, the reversed state of the route by the tetragonal structure relaxed to a structure nearer to the tetragonal phase. In r²SCAN+rVV10 the band by the tetragonal structure passes through a structure 11 meV per formula unit below both polar states. The barrier that is given counts from the start, and the climb out of that structure is larger.", "r²SCAN": 11.6, "HSE06": 11.6}, {"member": "n = 3 (Zr26Sc6O61)", "note": "The polar phase isn't kept in LDA. Its own record lists a doubt. Of two searches for the stress-free polar phase, before any neutral vacancy was added, the less distorted cell was kept, which lay 23% of the way to another phase or variant. The other, at 27%, was 17 meV per formula unit lower in r²SCAN+rVV10.", "r²SCAN": 18.9, "PBEsol": 16.9, "HSE06": 18.5}]}, {"quantity": "the barrier to uniform reversal across the cation planes, in meV per formula unit", "methods_and_checks": ["DFT, from structures that the learned potential PET-MAD proposed. Each semilocal functional has its own relaxations, and any other method is a single point on those of r²SCAN+rVV10. A barrier is its top over the starting state, so it leaves out the larger climb from any lower structure on the way. Barriers have no measured values. The nearest checks against measurements follow, for r²SCAN+rVV10. The steepest slope of a uniform reversal's energy against its polarisation, on the route where it's least, against the coercive fields along c of (111) HfO2 films with Ce, Y or Zr: 7.7 times as large on 5 values (mark 50%). This missed our marks. Films switch by nuclei and moving walls."], "members": [{"member": "n = 0 (Zr32O64)", "r²SCAN+rVV10": 129.1, "r²SCAN": 142.4, "PBEsol": 134.8, "LDA": 130.7, "HSE06": 163.8, "RPA@r²SCAN": 144.0}, {"member": "n = 1 (Zr30Sc2O63)", "r²SCAN+rVV10": 132.6, "r²SCAN": 143.2, "PBEsol": 135.2, "LDA": 133.3, "HSE06": 162.7}, {"member": "n = 2 (Zr28Sc4O62)", "note": "Its own record lists a doubt. The cell that is listed as the polar phase is strongly distorted, and lies 25% of the way to the tetragonal phase. In LDA, the reversed state of the route across the cation planes relaxed to a structure nearer to the tetragonal phase.", "r²SCAN": 173.3, "PBEsol": 164.5, "HSE06": 191.2}, {"member": "n = 3 (Zr26Sc6O61)", "note": "The polar phase isn't kept in LDA. Its own record lists a doubt. Of two searches for the stress-free polar phase, before any neutral vacancy was added, the less distorted cell was kept, which lay 23% of the way to another phase or variant. The other, at 27%, was 17 meV per formula unit lower in r²SCAN+rVV10.", "r²SCAN": 143.7, "PBEsol": 134.6, "HSE06": 161.3}]}, {"quantity": "the barrier on the lowest free path found, in meV per formula unit", "methods_and_checks": ["DFT, from structures that the learned potential PET-MAD proposed. Each semilocal functional has its own relaxations, and any other method is a single point on those of r²SCAN+rVV10. A barrier is its top over the starting state, so it leaves out the larger climb from any lower structure on the way. On a free path the rows of atoms needn't reverse in step, so its barrier depends on the cell's size. The main method is r²SCAN+rVV10. The other methods have only the saddle that is highest in the main one. Barriers have no measured values. The nearest checks against measurements follow, for r²SCAN+rVV10. The steepest slope of a uniform reversal's energy against its polarisation, on the route where it's least, against the coercive fields along c of (111) HfO2 films with Ce, Y or Zr: 7.7 times as large on 5 values (mark 50%). This missed our marks. Films switch by nuclei and moving walls."], "members": [{"member": "n = 0 (Zr32O64)", "note": "Its rows are in step at its top.", "r²SCAN+rVV10": 42.2, "r²SCAN": 40.8, "PBEsol": 41.6, "LDA": 38.3, "HSE06": 40.9}, {"member": "n = 1 (Zr30Sc2O63)", "note": "Its rows are in step at its top.", "r²SCAN+rVV10": 27.9, "r²SCAN": 28.6, "PBEsol": 27.7, "LDA": 22.7, "HSE06": 28.7}, {"member": "n = 2 (Zr28Sc4O62)", "note": "Not every route had a reversed state to search towards. Its own record lists a doubt. The cell that is listed as the polar phase is strongly distorted, and lies 25% of the way to the tetragonal phase. In LDA no saddle was found near the free path's top, so it has no value there.", "r²SCAN": 10.3, "PBEsol": 8.1, "HSE06": 10.4}, {"member": "n = 3 (Zr26Sc6O61)", "note": "The polar phase isn't kept in LDA. Not every route had a reversed state to search towards. Its own record lists a doubt. Of two searches for the stress-free polar phase, before any neutral vacancy was added, the less distorted cell was kept, which lay 23% of the way to another phase or variant. The other, at 27%, was 17 meV per formula unit lower in r²SCAN+rVV10.", "r²SCAN": 14.0, "HSE06": 13.9}]}, {"quantity": "the polarisation that reverses by the tetragonal structure, in μC/cm²", "methods_and_checks": ["DFT, from structures that the learned potential PET-MAD proposed. Each semilocal functional has its own relaxations, and any other method is a single point on those of r²SCAN+rVV10. The nearest checks against measurements follow, for r²SCAN+rVV10. The polarisation by the tetragonal route, against spontaneous ones inferred from Y-doped HfO2 films: 12% off on 3 values (mark 20%). This met our marks. That polarisation, against √3 times the remanent one of (111) HfO2 films with Ce, Y or Zr: 2.1 times as large on 5 values (mark 20%); the changes are 46% off; 2 of 2 go the right way. This missed our marks. A remanent value counts only the part of a film that is polar and switches."], "members": [{"member": "n = 0 (Zr32O64)", "r²SCAN+rVV10": 53.7, "r²SCAN": 51.7, "PBEsol": 54.5, "LDA": 56.4}, {"member": "n = 1 (Zr30Sc2O63)", "r²SCAN+rVV10": 49.6, "r²SCAN": 47.8, "PBEsol": 50.3, "LDA": 52.0}, {"member": "n = 2 (Zr28Sc4O62)", "note": "Its own record lists a doubt. The cell that is listed as the polar phase is strongly distorted, and lies 25% of the way to the tetragonal phase. In LDA, the reversed state of the route by the tetragonal structure relaxed to a structure nearer to the tetragonal phase.", "r²SCAN": 38.7, "PBEsol": 41.0}, {"member": "n = 3 (Zr26Sc6O61)", "note": "The polar phase isn't kept in LDA. Its own record lists a doubt. Of two searches for the stress-free polar phase, before any neutral vacancy was added, the less distorted cell was kept, which lay 23% of the way to another phase or variant. The other, at 27%, was 17 meV per formula unit lower in r²SCAN+rVV10.", "r²SCAN+rVV10": 38.5, "r²SCAN": 38.2, "PBEsol": 39.5}]}, {"quantity": "the polarisation that reverses across the cation planes, in μC/cm²", "methods_and_checks": ["DFT, from structures that the learned potential PET-MAD proposed. Each semilocal functional has its own relaxations, and any other method is a single point on those of r²SCAN+rVV10. The nearest checks against measurements follow, for r²SCAN+rVV10. The polarisation by the tetragonal route, against spontaneous ones inferred from Y-doped HfO2 films: 12% off on 3 values (mark 20%). This met our marks. That polarisation, against √3 times the remanent one of (111) HfO2 films with Ce, Y or Zr: 2.1 times as large on 5 values (mark 20%); the changes are 46% off; 2 of 2 go the right way. This missed our marks. A remanent value counts only the part of a film that is polar and switches."], "members": [{"member": "n = 0 (Zr32O64)", "r²SCAN+rVV10": 66.5, "r²SCAN": 67.8, "PBEsol": 66.2, "LDA": 66.1}, {"member": "n = 1 (Zr30Sc2O63)", "r²SCAN+rVV10": 66.4, "r²SCAN": 67.6, "PBEsol": 66.2, "LDA": 66.4}, {"member": "n = 2 (Zr28Sc4O62)", "note": "Its own record lists a doubt. The cell that is listed as the polar phase is strongly distorted, and lies 25% of the way to the tetragonal phase. In LDA, the reversed state of the route across the cation planes relaxed to a structure nearer to the tetragonal phase.", "r²SCAN": 75.3, "PBEsol": 74.5}, {"member": "n = 3 (Zr26Sc6O61)", "note": "The polar phase isn't kept in LDA. Its own record lists a doubt. Of two searches for the stress-free polar phase, before any neutral vacancy was added, the less distorted cell was kept, which lay 23% of the way to another phase or variant. The other, at 27%, was 17 meV per formula unit lower in r²SCAN+rVV10.", "r²SCAN+rVV10": 68.5, "r²SCAN": 68.5, "PBEsol": 68.0}]}]}